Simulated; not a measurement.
{"material": "amorphous SiO₂/largely crystalline HfO₂ with an oxide layer of 50% Ca and 50% Sc", "family": "dipole layers between amorphous silica and largely crystalline hafnia", "design": {"dopant": "Sc", "codopant": "Ca", "share": 50}, "added_cations_1e14_per_cm2": {"Ca": 3.63, "Sc": 3.63}, "method": "Learned potentials made this structure. NEP89 quenched the two films, and PET-MAD relaxed them, and then, with every mass set to 25 u, melted the middle of the stack at 5000 K, held it at 3200 K for 4.5 ps, cooled it to 1400 K in 9 ps and then to 100 K, and relaxed it. r²SCAN at 500 eV (PAW, Γ point, dipole correction) then relaxed it for up to 12 steps, towards 0.12 eV/Å. Atoms tagged 0 stayed where the potentials put them, and those tagged 2 moved as one body. The undoped stacks' and crystalline oxides' values were calculated beforehand in the DFT code, with the same PAW files. A threshold shift is the vacuum step of a blank, which is the same stack with a layer of HfO₂, less this stack's.", "check_against_measurements": "This method missed its check: for six elements, differences between mean shifts were 0.32 V off, where 0.25 was allowed and predicting no change gives 0.44. That supports a large change's direction, and not its size. The other quantities are unchecked. No measured shift was compared for Ca. Measured with Sc alone, in other stacks: −0.05 V for a whole film of its oxide, with fixed charge taken out (Adachi et al., ECS Transactions 11(4), 157, 2007).", "limits": "There is no silicon channel, gate metal or fixed charge, and the layer was put at the interface by hand. The potentials have no explicit long-range electrostatics. PET-MAD's energies favour large dipoles more than r²SCAN's do, so it probably exaggerates differences between layers. The slab's free faces can set its gap. The melt's height is fixed by an assumed volume for each oxide, which the added thickness mostly repeats.", "note": "This is one small glass. Its step scatters from glass to glass by 0.6 to 1.2 V, depending on the layer, so only the mean of many is a prediction. A state's shares are as the DFT code divides it among the atoms, and another division would give other shares.", "zero_of_the_shifts": "The blank only adds HfO₂ to HfO₂, which should shift nothing, yet its vacuum step lies 0.26 ± 0.05 V from that of the stack with no layer, for an unknown cause. So the zero of these shifts is unsure by about that much, and those from the blank were mostly more negative than the measured ones.", "threshold_shift_of_all_cells_V": {"mean": -0.496, "standard_error": 0.076, "cells": 128, "mean_from_the_stack_with_no_layer": -0.231}, "r2SCAN": {"vacuum_step_hafnia_less_silica_eV": -1.079, "slab_gap_eV": 4.265, "highest_filled_state_shares": {"Si": 0.0, "O": 0.94, "Hf": 0.05, "Ca": 0.01, "Sc": 0.0}, "lowest_empty_state_shares": {"Si": 0.0, "O": 0.4, "Hf": 0.6, "Ca": 0.0, "Sc": 0.0}, "threshold_shift_V": -0.294, "largest_force_left_eV_per_angstrom": 0.086, "dopants": {"Ca": {"effective_coordination_number": 5.23, "oxygen_bond_angstrom": 2.409, "share_of_its_oxygens_on_Si": 0.55, "share_of_its_oxygens_on_Hf": 0.65}, "Sc": {"effective_coordination_number": 4.3, "oxygen_bond_angstrom": 2.031, "share_of_its_oxygens_on_Si": 0.65, "share_of_its_oxygens_on_Hf": 0.35}}, "Si_O_Si_bridges": 38, "oxygens_on_one_Si": 21, "O_O_bonds": 0}, "structure_from_the_learned_potentials": {"cell_angstrom": [10.5, 10.5, 29.0], "elements": "Si Si Si O Si O Si O O O O Si Si Si Si O O Si O Si Si O O Si O Si O O Si O O Si O Si O Si Si O Si Si Si O O O O O O O O Si O O O O Si O O O O O O O O O O O O O O O O O O Hf Hf O O O O O O O O O Hf O O O O O O O O Hf O O O Hf O Hf O O Hf O Hf Hf Hf O O O Hf O O Hf Hf O O Hf O O Hf Hf O O O Hf Hf O O Hf Hf O Hf O O O O Hf Hf O O Hf O O O O O O Ca Sc Ca O Ca Ca O Sc O O Sc O Sc O", "tags": "101111000111011101011101101001101000010001110000010101001001000001010111211112112111222122212111221211221122222222112222112121111211212112121221111111111111111111", "positions_angstrom": [[0.349, 8.8, 18.491], [4.583, 10.281, 6.413], [4.477, 7.101, 10.831], [0.198, 3.451, 10.654], [0.47, 9.856, 11.691], [8.09, 4.075, 10.452], [7.96, 3.932, 8.799], [3.571, 0.845, 5.655], [2.392, 4.998, 7.917], [10.367, 7.313, 14.368], [5.815, 6.909, 9.929], [4.776, 8.339, 14.823], [2.43, 1.911, 6.172], [9.471, 5.99, 14.539], [4.759, 2.348, 10.949], [2.817, 0.436, 9.894], [4.439, 0.126, 8.016], [2.945, 4.169, 12.761], [9.932, 1.533, 7.671], [7.491, 3.402, 11.838], [9.954, 2.112, 11.024], [6.07, 7.982, 13.913], [4.771, 2.489, 9.194], [3.425, 10.12, 11.179], [6.302, 2.453, 11.331], [3.667, 1.329, 8.818], [3.206, 6.525, 9.97], [2.744, 3.464, 5.744], [8.448, 7.494, 6.97], [4.251, 8.74, 11.011], [4.111, 4.346, 13.931], [3.612, 7.319, 6.7], [4.766, 6.323, 12.201], [7.721, 10.218, 6.231], [0.664, 5.128, 6.051], [2.115, 6.365, 8.749], [6.062, 6.389, 8.439], [8.816, 2.424, 12.25], [2.249, 4.91, 6.292], [8.604, 1.15, 8.525], [9.87, 1.815, 6.068], [3.728, 3.47, 11.483], [0.062, 9.033, 10.334], [9.33, 6.785, 10.988], [9.361, 3.34, 5.73], [0.924, 1.578, 5.603], [7.606, 2.42, 8.34], [9.434, 7.773, 8.248], [8.337, 8.736, 5.929], [10.007, 7.576, 9.773], [4.711, 6.505, 7.578], [4.384, 0.874, 11.656], [7.852, 10.403, 7.844], [3.626, 9.421, 14.396], [9.651, 4.77, 6.474], [9.295, 4.494, 8.046], [0.717, 6.441, 9.534], [6.132, 10.405, 5.886], [3.072, 6.178, 5.644], [6.975, 4.2, 13.118], [4.128, 8.732, 6.114], [7.008, 7.414, 7.664], [8.808, 6.131, 6.139], [6.715, 4.896, 8.428], [2.352, 7.602, 7.71], [0.44, 1.009, 11.68], [8.712, 0.802, 5.488], [2.071, 9.564, 11.99], [2.51, 1.845, 7.799], [9.067, 1.142, 10.05], [4.057, 6.882, 14.853], [2.025, 5.484, 12.373], [8.673, 1.678, 23.439], [3.276, 6.819, 19.427], [8.391, 10.445, 19.382], [9.972, 4.848, 13.43], [7.098, 6.989, 17.714], [8.643, 3.428, 21.484], [1.91, 4.388, 16.377], [9.894, 5.196, 15.924], [0.989, 8.664, 23.512], [4.358, 3.549, 17.812], [4.24, 0.103, 17.91], [1.845, 8.269, 19.388], [4.798, 5.166, 21.968], [8.677, 8.67, 23.448], [8.64, 10.417, 21.492], [9.894, 8.718, 19.911], [5.918, 3.419, 21.672], [3.428, 1.67, 23.45], [8.646, 6.928, 21.483], [4.583, 1.823, 19.855], [0.673, 6.922, 21.683], [3.162, 3.379, 19.441], [5.268, 1.883, 15.984], [9.855, 5.268, 19.72], [3.429, 8.661, 23.439], [7.387, 6.919, 23.065], [5.705, 4.832, 15.866], [10.053, 5.174, 21.97], [1.938, 3.161, 13.529], [7.889, 6.317, 14.462], [7.382, 3.423, 23.065], [3.394, 6.899, 21.49], [5.92, 5.225, 17.915], [2.89, 10.324, 19.315], [10.053, 8.669, 21.981], [3.388, 10.423, 21.494], [3.389, 3.41, 21.485], [3.427, 5.157, 23.445], [10.054, 1.671, 21.977], [0.986, 1.672, 23.507], [0.984, 5.172, 23.502], [7.385, 10.421, 23.073], [5.797, 1.693, 18.208], [4.547, 6.855, 17.902], [0.666, 3.421, 21.686], [2.138, 10.417, 23.082], [6.238, 8.667, 23.496], [0.667, 10.419, 21.699], [8.528, 3.352, 19.329], [3.726, 3.472, 15.824], [6.232, 5.17, 23.494], [6.836, 10.459, 17.936], [8.674, 5.178, 23.435], [0.411, 5.18, 17.759], [5.838, 8.624, 18.15], [2.639, 1.792, 15.933], [7.364, 5.165, 19.407], [2.137, 6.913, 23.075], [8.492, 6.927, 19.314], [2.083, 1.728, 19.155], [4.797, 1.671, 21.974], [7.326, 8.618, 19.632], [6.235, 1.676, 23.497], [9.734, 1.586, 19.825], [4.459, 8.689, 19.774], [4.805, 8.665, 21.972], [5.786, 5.843, 13.975], [5.912, 10.42, 21.688], [9.996, 3.447, 17.923], [2.137, 3.417, 23.073], [5.919, 6.916, 21.674], [2.079, 5.164, 18.998], [7.262, 1.726, 19.632], [5.323, 9.009, 16.2], [4.573, 5.126, 19.852], [1.501, 9.902, 17.845], [2.089, 7.569, 13.737], [0.597, 3.692, 14.875], [7.309, 2.727, 15.35], [10.038, 9.597, 12.972], [0.46, 1.39, 17.432], [8.228, 8.654, 14.225], [7.893, 0.497, 14.455], [9.504, 0.983, 13.744], [7.071, 3.295, 17.681], [10.311, 7.252, 17.952], [0.128, 5.254, 11.519], [10.039, 2.118, 15.272], [3.963, 0.327, 15.885], [9.622, 9.882, 17.861]]}, "structure_after_r2SCAN": {"cell_angstrom": [10.5, 10.5, 29.0], "elements": "Si Si Si O Si O Si O O O O Si Si Si Si O O Si O Si Si O O Si O Si O O Si O O Si O Si O Si Si O Si Si Si O O O O O O O O Si O O O O Si O O O O O O O O O O O O O O O O O O Hf Hf O O O O O O O O O Hf O O O O O O O O Hf O O O Hf O Hf O O Hf O Hf Hf Hf O O O Hf O O Hf Hf O O Hf O O Hf Hf O O O Hf Hf O O Hf Hf O Hf O O O O Hf Hf O O Hf O O O O O O Ca Sc Ca O Ca Ca O Sc O O Sc O Sc O", "tags": "101111000111011101011101101001101000010001110000010101001001000001010111211112112111222122212111221211221122222222112222112121111211212112121221111111111111111111", "positions_angstrom": [[0.548, 8.856, 18.239], [4.583, 10.281, 6.413], [4.481, 7.133, 10.795], [0.222, 3.446, 10.571], [0.508, 9.861, 11.632], [8.124, 4.094, 10.433], [7.96, 3.932, 8.799], [3.571, 0.845, 5.655], [2.392, 4.998, 7.917], [10.469, 7.295, 14.155], [5.827, 6.934, 9.915], [4.892, 8.394, 14.635], [2.43, 1.911, 6.172], [9.54, 6.013, 14.396], [4.797, 2.357, 10.921], [2.832, 0.44, 9.899], [4.439, 0.126, 8.016], [2.983, 4.199, 12.659], [9.932, 1.533, 7.671], [7.538, 3.386, 11.792], [9.996, 2.11, 10.973], [6.14, 8.0, 13.682], [4.771, 2.489, 9.194], [3.454, 10.141, 11.187], [6.349, 2.44, 11.285], [3.667, 1.329, 8.818], [3.204, 6.564, 9.95], [2.744, 3.464, 5.744], [8.448, 7.494, 6.97], [4.285, 8.77, 10.987], [4.157, 4.392, 13.814], [3.612, 7.319, 6.7], [4.727, 6.324, 12.142], [7.721, 10.218, 6.231], [0.664, 5.128, 6.051], [2.115, 6.365, 8.749], [6.062, 6.389, 8.439], [8.865, 2.426, 12.201], [2.249, 4.91, 6.292], [8.604, 1.15, 8.525], [9.87, 1.815, 6.068], [3.785, 3.511, 11.398], [0.112, 9.027, 10.284], [9.33, 6.796, 10.968], [9.361, 3.34, 5.73], [0.924, 1.578, 5.603], [7.606, 2.42, 8.34], [9.434, 7.773, 8.248], [8.337, 8.736, 5.929], [10.011, 7.581, 9.759], [4.711, 6.505, 7.578], [4.405, 0.902, 11.66], [7.852, 10.403, 7.844], [3.747, 9.47, 14.203], [9.651, 4.77, 6.474], [9.295, 4.494, 8.046], [0.711, 6.438, 9.512], [6.132, 10.405, 5.886], [3.072, 6.178, 5.644], [7.021, 4.2, 13.055], [4.128, 8.732, 6.114], [7.008, 7.414, 7.664], [8.808, 6.131, 6.139], [6.715, 4.896, 8.428], [2.352, 7.602, 7.71], [0.493, 1.014, 11.619], [8.712, 0.802, 5.488], [2.096, 9.562, 11.966], [2.51, 1.845, 7.799], [9.076, 1.124, 10.044], [4.165, 6.949, 14.765], [2.041, 5.498, 12.293], [8.881, 1.737, 23.198], [3.469, 6.874, 19.198], [8.591, 10.501, 19.144], [9.967, 4.815, 13.316], [7.286, 7.039, 17.493], [8.851, 3.488, 21.243], [2.042, 4.438, 16.189], [9.994, 5.25, 15.783], [1.196, 8.723, 23.271], [4.525, 3.596, 17.622], [4.432, 0.161, 17.697], [2.042, 8.319, 19.155], [5.005, 5.225, 21.728], [8.884, 8.729, 23.207], [8.848, 10.476, 21.251], [10.1, 8.788, 19.665], [6.125, 3.478, 21.431], [3.635, 1.73, 23.21], [8.854, 6.987, 21.242], [4.777, 1.883, 19.629], [0.881, 6.982, 21.442], [3.326, 3.417, 19.231], [5.403, 1.936, 15.785], [10.055, 5.342, 19.495], [3.637, 8.72, 23.198], [7.595, 6.978, 22.824], [5.818, 4.866, 15.701], [10.261, 5.233, 21.729], [1.981, 3.162, 13.385], [7.963, 6.354, 14.34], [7.59, 3.483, 22.824], [3.602, 6.959, 21.25], [6.09, 5.28, 17.745], [3.088, 10.359, 19.094], [10.261, 8.728, 21.741], [3.596, 10.482, 21.253], [3.596, 3.47, 21.244], [3.635, 5.216, 23.204], [10.262, 1.731, 21.736], [1.194, 1.731, 23.266], [1.192, 5.231, 23.262], [7.592, 10.48, 22.832], [5.982, 1.737, 17.995], [4.738, 6.923, 17.678], [0.873, 3.481, 21.445], [2.346, 10.476, 22.841], [6.446, 8.726, 23.255], [0.874, 10.478, 21.458], [8.712, 3.404, 19.098], [3.856, 3.502, 15.674], [6.44, 5.229, 23.253], [7.025, 10.51, 17.714], [8.882, 5.237, 23.194], [0.597, 5.243, 17.573], [6.04, 8.675, 17.926], [2.77, 1.828, 15.79], [7.57, 5.226, 19.192], [2.344, 6.973, 22.834], [8.687, 6.99, 19.08], [2.278, 1.761, 18.953], [5.004, 1.73, 21.734], [7.524, 8.672, 19.405], [6.442, 1.736, 23.257], [9.934, 1.632, 19.575], [4.657, 8.746, 19.542], [5.013, 8.724, 21.731], [5.861, 5.876, 13.862], [6.12, 10.48, 21.447], [10.204, 3.502, 17.729], [2.345, 3.477, 22.832], [6.127, 6.975, 21.433], [2.28, 5.216, 18.797], [7.456, 1.778, 19.404], [5.511, 9.079, 15.969], [4.786, 5.191, 19.61], [1.712, 9.944, 17.598], [2.198, 7.536, 13.623], [0.667, 3.722, 14.745], [7.432, 2.812, 15.176], [10.054, 9.604, 12.886], [0.646, 1.441, 17.249], [8.254, 8.683, 14.08], [7.942, 0.521, 14.327], [9.575, 0.98, 13.67], [7.244, 3.36, 17.474], [10.516, 7.316, 17.708], [0.141, 5.25, 11.447], [10.108, 2.159, 15.157], [4.105, 0.379, 15.69], [9.818, 9.935, 17.616]]}, "run_times": ["melt and quench of 2 cells with the learned potential PET-MAD, 64 runs (162 atoms): 2,606 to 8,072 s each on 4 vCPUs (AMD EPYC, Intel Xeon).", "r²SCAN relaxation, 128 runs (162 atoms): 84 to 991 s each on 16 vCPUs (AMD EPYC, Intel Xeon).", "HSE06 single point, 4 runs (162 atoms): 425 to 813 s each on 16 vCPUs (AMD EPYC, Intel Xeon)."]}